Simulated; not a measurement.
{"formula": "SrNi2Ga2", "space_group": "P4/nmm", "property": "Bader charges", "method": {"name": "r²SCAN, with Bader's analysis of the density", "program": "our DFT code", "known_error": "In our tests on over 100 crystals, our DFT code's and VASP's mean charges of an element differed by 0.01 e in the median, and by about 0.3 e at most, in perchlorates, where our DFT code's match a calculation with all the electrons."}, "notes": ["Sites are numbered by element in the order of the structure's list, and are given only where an element's atoms differ by 0.05 e or more.", "A Bader charge is not an oxidation state: in a salt it's usually smaller, and in an alloy it also counts how the atoms share the space.", "Our own script averages the atoms' charges, and gives any maximum of the density on a bond between two like atoms of a non-metal or metalloid to those atoms.", "Electrons between the atoms, as in an electride, count as an atom's unless the density has a maximum there."], "caution": "The crystal's structure or ground state is in some doubt; see the notes after the results.", "structure": {"origin_choice": 2, "cell": {"a": 4.253, "c": 9.731}, "sites": [["Sr", "2c", 0.25, 0.25, 0.2434], ["Ni", "2a", 0.75, 0.25, 0], ["Ni", "2c", 0.25, 0.25, 0.6265], ["Ga", "2b", 0.75, 0.25, 0.5], ["Ga", "2c", 0.25, 0.25, 0.8838]], "relaxed_in": "r²SCAN", "starting_structure": "a calculated one from the Open Quantum Materials Database"}, "values": {"mean_charges_e": {"Sr": 1.36, "Ni": -0.58, "Ga": -0.1}, "charges_of_unlike_sites_e": {"Ni1": -0.48, "Ni2": -0.68, "Ga1": -0.04, "Ga2": -0.16}, "mean_basin_volumes_Å3": {"Sr": 17.5, "Ni": 17.3, "Ga": 18.0}}, "ground_state": {"method": "r²SCAN", "program": "our DFT code", "energy_above_hull_meV_per_atom": 62, "magnetic_order": "none"}, "notes_on_the_results": {"notes": ["The remaining notes are on the crystal's structure and ground state.", "Another structure of this formula, one from Alexandria in space group Fddd, lies 31 meV per atom below the crystal."]}, "run_times": {"this_property": ["Our DFT code, r²SCAN single point with Bader charges (10 atoms, 486 k-points): 21 s on 4 vCPUs (AMD EPYC)."]}}